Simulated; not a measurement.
{"formula": "Ni3Sn", "space_group": "Pm-3m", "property": "shifts of the vibrations at Γ with pressure", "method": {"name": "harmonic modes at Γ, from force constants by perturbation theory in r²SCAN, in cells with 2% less and more volume, with the shape and atoms relaxed", "program": "The DFT code, with our own scripts for the modes and their slopes", "known_error": "In our only test on a metal, Sb, the slope was nearly twice the measured one, while in 14 insulators without moments, half of 62 measured slopes, all under 10 cm⁻¹ per GPa, were met within 0.4."}, "notes": ["A Grüneisen parameter is −d ln ν/d ln V, and a slope is that times the frequency over the bulk modulus, both at zero pressure and 0 K.", "In our tests, two codes' Grüneisen parameters differed by up to 0.15 for lines above 170 cm⁻¹, and mostly by up to 0.4 for those from 90 to 150, and none under 90 was compared. For a line near 90 cm⁻¹ that pressure softens fast, they were −5.9 and −4.4.", "The k-points can move a metal's low modes far: in our tests a denser mesh raised one by half in one metal, and made a large imaginary one real in another.", "The values leave out spin–orbit coupling."], "caution": "Some of these results are doubtful; see the notes after them.", "structure": {"cell": {"a": 3.688}, "sites": [["Ni", "3c", 0, 0.5, 0.5], ["Sn", "1a", 0, 0, 0]], "relaxed_in": "r²SCAN", "starting_structure": "a measured one from the Crystallography Open Database"}, "values": {"highest_mode_slope_cm-1_per_GPa": 3.2, "highest_mode_gruneisen_parameter": 2.33, "least_gruneisen_parameter_of_modes_from_50_cm-1": 2.2, "modes": [{"frequency_cm-1": 148, "symmetry": "T1u", "allowed_in": "infrared", "gruneisen_parameter": 2.2, "slope_cm-1_per_GPa": 1.8, "kinetic_energy_and_motion": "Ni 63%, Sn 37%"}, {"frequency_cm-1": 205, "symmetry": "T2u", "allowed_in": "neither Raman nor infrared", "gruneisen_parameter": 2.23, "slope_cm-1_per_GPa": 2.4, "kinetic_energy_and_motion": "Ni 100%"}, {"frequency_cm-1": 261, "symmetry": "T1u", "allowed_in": "infrared", "gruneisen_parameter": 2.33, "slope_cm-1_per_GPa": 3.2, "kinetic_energy_and_motion": "Ni 77%, Sn 23%"}], "bulk_modulus_GPa": 187}, "ground_state": {"method": "r²SCAN", "program": "dft", "energy_above_hull_meV_per_atom": 6, "magnetic_order": "none"}, "notes_on_the_results": {"notes": ["If it's really a metal, free electrons largely hide the infrared lines.", "A separate calculation of its harmonic spectrum, by frozen waves, found no imaginary mode at its own wavevectors."]}, "run_times": {"this_property": ["r²SCAN relaxation in a fixed cell, 3 runs (4 atoms, 4,394 k-points, 1 step): 8 to 9 s each on 4 vCPUs (AMD EPYC), summing to 26 s.", "r²SCAN DFPT Γ-point phonons with their ground state, 3 runs (4 atoms, 4,394 k-points): 2.3 to 2.9 min each on 16 vCPUs (AMD EPYC), summing to 8.0 min.", "Together these used 2.2 vCPU-hours."]}}